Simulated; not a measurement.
{"subject": "Segregation of W in place of Mo to the (114)[1-10] symmetric tilt boundary of MoSi2 (C11b)", "series": ["Guests in place of Mo at the (114)[1-10] symmetric tilt boundary of MoSi2 (C11b), in which the guest changes", "W in place of Mo at the grain boundaries of MoSi2 (C11b), in which the boundary changes"], "method": "Plane-wave PAW r²SCAN, at a cutoff of 450 eV, with no spin–orbit coupling, zero-point energy or entropy. The periodic cell has 144 sites and one guest for every 0.81 nm² of the boundary, 9.1 Å from its images. Its size is fixed, and its second boundary, whose atoms are held, is 12.0 Å away. The learned potential PET-MAD proposed forms at the boundary from 38 starts. r²SCAN relaxed 5 of those forms, mostly the likeliest to be lowest. The perfect crystal, in a cell of 81 sites, was searched likewise. Throughout, the perfect crystal included, the guest replaces one Mo atom. It may prefer another sort of site, which isn't compared here. A guest beside a vacancy wasn't tried, and a large one may lie lower there. Relaxations ran to 0.015 eV/Å, looser than the program's default, on 4 k-points with a Gaussian smearing of 0.25 eV. Each energy is a single point on 29 k-points, at a smearing of 0.15 eV, with a search for lower electronic states, extrapolated to no smearing. In those the program solves a few k-points and interpolates to the rest, which isn't its default, and the search's trials take a coarser mesh. The other cells' meshes are about as dense. The other methods are such single points on r²SCAN's lowest structures, scaled to their own volume of MoSi2: PBEsol (330 eV, lengths × 0.9978) and RPBE (330 eV, lengths × 1.0101). Neighbours are an element's atoms up to 1.25 times as far as its nearest. A segregation energy is a form's energy less that of the guest's lowest form in the perfect crystal, so a negative one means that the boundary binds it. The perfect crystal's lowest form was also relaxed in r²SCAN in a cell of 432 sites. That changes its lowest energy by +0.00 eV in r²SCAN, +0.00 eV in PBEsol and +0.00 eV in RPBE, and the segregation energies count from there. Whether the guest would dissolve or precipitate isn't tested.", "known_errors": "In our tests on 6 cases in conducting compounds, twice the area moved the lowest segregation energy by 0.03 eV on average (3% of the mean size, and at most 0.05 eV), and the change in the work of separation by 0.02 eV on average (2% of the mean size, and at most 0.03 eV). Harder searches on other potentials found a form over 0.05 eV lower, in the bulk or at the boundary, in 1 of 20 random cases, and on the faces in 1 of 20. The wider cells were of NiAl, RuAl and TiN, the searches were in those, ZrN and TaN, and neither had a silicide or an antisite. In MoSi2 and WSi2 a defect's energy can converge slowly with the cell's size. So a weak binding's sign may differ at a lower coverage. ", "lab_check": "Too few measurements could be compared to pass or fail our segregation energies in conducting compounds. Against the only one, a loosely measured free energy in NiAl, r²SCAN bound the guest too strongly, by 438% of the measured size.", "clean_boundary": {"method": "r²SCAN", "crystal": "C11b", "disorientation_deg": 81.73, "energy_J_m2": 1.927, "excess_volume_A": 0.18, "work_of_separation_J_m2": 3.55, "roomiest_hole_radius_A": 2.0, "roomiest_hole_radius_in_the_bulk_A": 1.73, "repeat_in_coincidence_cells": 1, "found_by": "A search of 1,201 trials on interatomic potentials, ranked by the learned PET-MAD, varied the grains' slide, the boundary's number of atoms and its repeat, at the crystal's composition. r²SCAN relaxed the lowest candidates, and this is the lowest of those that ended soundly, or the simplest that ties with it."}, "in_the_perfect_crystal": [{"form": "in place of Mo", "r²SCAN": {"site_without_the_guest": {"neighbours": "10 Si at a mean 2.60 Å and 4 Mo at a mean 3.20 Å", "Voronoi_volume_A3": 13.3}, "guest_to_neighbours_A": {"Si": [2.61, 2.61, 2.61, 2.61, 2.61, 2.61, 2.61, 2.61, 2.62, 2.62], "Mo": [3.2, 3.2, 3.2, 3.2]}, "guest_Voronoi_volume_A3": 13.3, "largest_move_of_the_host_A": 0.0, "guest_Bader_charge_e": 0.07, "guest_Hirshfeld_moment_muB": 0.0}, "PBEsol": {"guest_Hirshfeld_moment_muB": 0.0}, "RPBE": {"guest_Hirshfeld_moment_muB": 0.0}}], "at_the_boundary": [{"form": "in place of Mo, 0.5 Å from the plane", "such_places_per_nm2": 3.69, "r²SCAN": {"site_without_the_guest": {"neighbours": "10 Si at a mean 2.65 Å and 4 Mo at a mean 3.29 Å", "Voronoi_volume_A3": 14.2}, "guest_to_neighbours_A": {"Si": [2.53, 2.55, 2.55, 2.6, 2.67, 2.68, 2.69, 2.71, 2.72, 2.78], "Mo": [3.11, 3.11, 3.39, 3.53]}, "guest_Voronoi_volume_A3": 14.3, "largest_move_of_the_host_A": 0.03, "guest_Bader_charge_e": 0.2, "guest_Hirshfeld_moment_muB": 0.0, "segregation_energy_eV": 0.02}, "PBEsol": {"guest_Hirshfeld_moment_muB": 0.0}, "RPBE": {"guest_Hirshfeld_moment_muB": 0.0}}, {"form": "in place of Mo, 3.5 Å from the plane (the tightest site)", "such_places_per_nm2": 3.69, "r²SCAN": {"site_without_the_guest": {"neighbours": "10 Si at a mean 2.61 Å and 4 Mo at a mean 3.20 Å", "Voronoi_volume_A3": 13.4}, "guest_to_neighbours_A": {"Si": [2.56, 2.57, 2.61, 2.61, 2.61, 2.61, 2.63, 2.63, 2.63, 2.71], "Mo": [3.16, 3.19, 3.21, 3.23]}, "guest_Voronoi_volume_A3": 13.5, "largest_move_of_the_host_A": 0.02, "guest_Bader_charge_e": 0.11, "guest_Hirshfeld_moment_muB": 0.0, "segregation_energy_eV": 0.02}}, {"form": "in place of Mo, 2.6 Å from the plane", "such_places_per_nm2": 3.69, "r²SCAN": {"site_without_the_guest": {"neighbours": "10 Si at a mean 2.64 Å and 4 Mo at a mean 3.21 Å", "Voronoi_volume_A3": 13.9}, "guest_to_neighbours_A": {"Si": [2.55, 2.55, 2.59, 2.6, 2.6, 2.6, 2.62, 2.62, 2.62, 3.1], "Mo": [3.18, 3.19, 3.2, 3.27]}, "guest_Voronoi_volume_A3": 13.9, "largest_move_of_the_host_A": 0.02, "guest_Bader_charge_e": 0.15, "guest_Hirshfeld_moment_muB": 0.0, "segregation_energy_eV": 0.05}}, {"form": "in place of Mo, 2.1 Å from the plane", "such_places_per_nm2": 3.69, "r²SCAN": {"site_without_the_guest": {"neighbours": "9 Si at a mean 2.60 Å and 5 Mo at a mean 3.22 Å", "Voronoi_volume_A3": 14.0}, "guest_to_neighbours_A": {"Si": [2.5, 2.55, 2.57, 2.59, 2.61, 2.61, 2.62, 2.66, 2.73], "Mo": [3.1, 3.16, 3.2, 3.23, 3.39]}, "guest_Voronoi_volume_A3": 14.1, "largest_move_of_the_host_A": 0.03, "guest_Bader_charge_e": 0.09, "guest_Hirshfeld_moment_muB": 0.0, "segregation_energy_eV": 0.07}}, {"form": "in place of Mo, 1.1 Å from the plane (the roomiest site)", "such_places_per_nm2": 3.69, "r²SCAN": {"site_without_the_guest": {"neighbours": "8 Si at a mean 2.57 Å and 5 Mo at a mean 3.27 Å", "Voronoi_volume_A3": 14.4}, "guest_to_neighbours_A": {"Si": [2.46, 2.48, 2.52, 2.57, 2.59, 2.6, 2.64, 2.71], "Mo": [3.11, 3.2, 3.21, 3.27, 3.54]}, "guest_Voronoi_volume_A3": 14.4, "largest_move_of_the_host_A": 0.03, "guest_Bader_charge_e": 0.1, "guest_Hirshfeld_moment_muB": 0.0, "segregation_energy_eV": 0.08}}], "lowest_form": {"segregation_energy_eV": {"r²SCAN": 0.02, "PBEsol": 0.01, "RPBE": 0.01}, "agreement": "In r²SCAN, PBEsol and RPBE the value is within 0.05 eV of zero."}, "cohesion": {"method": "The cell is parted at the weakest cut that was found for the clean boundary (others may be as weak) by 13 Å of vacuum, with a dipole correction, and relaxed. The change in the work of separation is the guest's energy on the faces less that in its lowest form at the boundary (Rice and Wang's measure), so a positive one strengthens it and a negative one embrittles it. This is ideal brittle parting, with no plasticity, and it matters only as far as the guest gathers there. r²SCAN relaxed 2 of the potential's forms on the faces.", "lab_check": "Too few measurements could be compared to pass or fail our changes to cohesion in conducting compounds. r²SCAN had the right sign for 0 of 2 guests that mechanical tests find to strengthen NiAl's boundaries, or for 2 of 2 with the guest left where the cut finds it. No other compound was checked.", "doubts": ["Some of these results are doubtful; see the notes after them."], "with_the_guest_in_its_lowest_form_on_or_just_under_either_face": {"form": "in place of Mo, 1.8 Å beneath the outermost plane of a face that ends in Mo and Si", "r²SCAN": {"site_without_the_guest": {"neighbours": "9 Si at a mean 2.60 Å and 4 Mo at a mean 3.18 Å", "Voronoi_volume_A3": 14.8}, "guest_to_neighbours_A": {"Si": [2.55, 2.57, 2.58, 2.6, 2.61, 2.62, 2.63, 2.64, 2.65], "Mo": [3.16, 3.16, 3.18, 3.19]}, "guest_Voronoi_volume_A3": 14.8, "largest_move_of_the_host_A": 0.06, "guest_Bader_charge_e": 0.16, "guest_Hirshfeld_moment_muB": 0.02, "change_in_work_function_eV": 0.01, "segregation_energy_eV": 0.05}, "PBEsol": {"guest_Hirshfeld_moment_muB": 0.0}, "RPBE": {"guest_Hirshfeld_moment_muB": 0.0}, "change_in_work_of_separation_eV_per_guest": {"r²SCAN": 0.03, "PBEsol": 0.03, "RPBE": 0.03}, "at_this_coverage": {"r²SCAN": {"J_m2": 0.01, "percent_of_the_clean_work": 0.2}}, "agreement": "In r²SCAN, PBEsol and RPBE the value is within 0.05 eV of zero."}, "with_the_guest_left_where_that_cut_finds_it": {"form": "in place of Mo, 0.4 Å beneath the outermost plane of a face that ends in Mo and Si, though open to the vacuum", "r²SCAN": {"site_without_the_guest": {"neighbours": "6 Si at a mean 2.51 Å and 2 Mo at a mean 3.17 Å"}, "guest_to_neighbours_A": {"Si": [2.43, 2.5, 2.52, 2.52, 2.52, 2.53], "Mo": [3.14, 3.15]}, "largest_move_of_the_host_A": 0.07, "guest_Bader_charge_e": -0.04, "guest_Hirshfeld_moment_muB": 0.11, "change_in_work_function_eV": 0.01, "segregation_energy_eV": 0.32}, "PBEsol": {"guest_Hirshfeld_moment_muB": 0.0}, "RPBE": {"guest_Hirshfeld_moment_muB": 0.01}, "change_in_work_of_separation_eV_per_guest": {"r²SCAN": 0.3, "PBEsol": 0.28, "RPBE": 0.28}, "at_this_coverage": {"r²SCAN": {"J_m2": 0.06, "percent_of_the_clean_work": 1.7}}, "agreement": "The methods agree on the sign. In r²SCAN, PBEsol and RPBE it raises the work of this parting, which isn't the easiest. They span 0.02 eV, or 7% of the largest."}, "notes_on_the_results": {"doubts": ["In r²SCAN, on the faces, the cell without the guest is magnetic, which may be an artefact.", "So its faces are metastable, and the value of a guest that disturbs them is unsure by up to about 0.4 eV."]}}, "structure": {"about": "The lowest form at the boundary, relaxed in r²SCAN, in Å, from the guest outwards. The boundary is normal to z.", "cell": [[6.792, -5.982, 0.0], [6.792, 5.982, 0.0], [0.0, 0.0, 24.034]], "atoms": "W 0.00 0.00 0.00; Si -0.74 2.41 -0.25; Si -0.34 -2.47 0.50; Si 2.13 0.78 1.16; Si -2.21 0.61 -1.22; Si -0.12 1.69 2.07; Si -0.17 -0.90 2.52; Si 2.32 0.61 -1.22; Si 0.30 1.59 -2.17; Si 0.28 -1.07 -2.48; Si -2.40 0.78 1.16; Mo -1.95 -1.82 -1.60; Mo 2.06 -1.73 1.57; Mo -2.46 -1.73 1.57; Mo 2.57 -1.82 -1.60; Si 1.51 -3.58 -0.26; Si 1.92 3.51 0.49; Si -1.98 -0.17 -3.60; Si 2.10 -0.05 3.56; Si -2.43 -0.05 3.56; Mo -2.00 2.40 -3.10; Si -2.61 3.51 0.49; Si 2.54 -0.17 -3.60; Mo 2.11 2.53 3.02; Mo 0.31 4.16 -1.61; Si 3.78 2.41 -0.25; Mo 4.52 0.01 0.00; Mo -4.53 0.01 0.00; Mo -0.20 4.25 1.57; Mo -0.16 0.82 4.50; Mo -0.16 -3.45 3.02; Mo 0.27 0.69 -4.54; Mo -2.42 2.53 3.02; Mo 2.53 2.40 -3.10; Mo 0.26 -3.58 -3.10; Si -4.22 1.59 -2.18; Si -4.25 -1.07 -2.48; Si 4.36 -0.90 2.52; Si 4.40 1.69 2.07; Si 0.27 3.28 -4.04; Si 2.11 -2.60 4.00; Si -0.16 3.39 4.00; Si -1.99 -2.70 -4.04; Si -0.16 -1.73 5.02; Si -0.14 -5.20 1.16; Si -2.42 -2.60 4.00; Si -4.65 1.69 2.07; Si 0.27 -1.85 -5.04; Si -4.70 -0.90 2.52; Si 2.54 -2.70 -4.04; Si 0.05 -5.37 -1.22; Si 4.81 -1.07 -2.48; Si 4.83 1.59 -2.17; Si -1.99 1.56 -5.50; Si 2.10 1.68 5.48; Si -2.42 1.68 5.48; Si 2.54 1.56 -5.50; Mo -4.25 0.69 -4.54; Mo 4.36 0.82 4.50; Mo 2.10 -0.89 5.98; Mo -1.99 -1.01 -6.04; Mo -2.43 -0.89 5.98; Mo -4.69 0.82 4.50; Mo 2.54 -1.01 -6.04; Mo 4.80 0.69 -4.54; Si -1.99 4.13 -5.04; Si -4.25 -1.85 -5.04; Si 4.37 -1.73 5.02; Si 0.27 2.41 -6.53; Si -0.16 -4.31 5.49; Si -0.16 -0.05 6.98; Si -0.16 2.52 6.51; Si 0.27 -0.16 -7.00; Si 0.27 -4.42 -5.50; Si -4.69 -1.73 5.02; Si -6.51 -0.17 -3.60; Si 6.63 -0.05 3.56; Si 2.10 -3.46 6.51; Si -1.99 -3.57 -6.53; Si -2.43 -3.46 6.51; Mo 0.28 4.97 -6.04; Mo -0.16 5.09 5.98; Si 2.54 -3.57 -6.53; Mo -0.16 -2.59 7.47; Mo 0.27 -2.72 -7.51; Si -4.26 -0.17 -7.00; Si 4.37 -0.05 6.98; Si -2.00 0.70 -8.02; Si 2.11 0.80 7.98; Si -2.42 0.80 7.98; Si -4.69 -0.05 6.98; Mo -1.99 3.26 -7.52; Si 2.53 0.70 -8.02; Mo 2.11 3.39 7.47; Si 4.80 -0.16 -7.00; Mo -2.42 3.39 7.47; Mo 2.54 3.26 -7.52; Si 2.10 -1.73 8.42; Si -1.99 -1.85 -8.46; Si -2.43 -1.73 8.42; Si 2.53 -1.85 -8.46; Mo -0.15 1.68 8.92; Mo 0.26 1.56 -9.00; Si 0.27 4.13 -8.46; Si -0.16 4.25 8.42; Si -0.16 -5.18 7.98; Si 0.28 -1.00 -9.50; Si -0.16 -0.83 9.53; Si 0.26 -5.28 -8.02; Mo -4.26 1.56 -9.00; Mo 4.38 1.68 8.92; Mo -4.68 1.68 8.92; Mo 4.79 1.56 -9.00; Si 2.08 2.50 9.84; Si -2.03 2.40 -9.95; Si -0.19 -3.49 9.84; Si -2.45 2.50 9.84; Si -4.25 -1.00 -9.50; Si 4.37 -0.83 9.53; Si 2.49 2.40 -9.95; Si 0.23 -3.58 -9.95; Mo 2.08 -0.09 10.42; Mo -1.96 -0.17 -10.45; Si -4.69 -0.83 9.53; Si 4.80 -1.00 -9.50; Mo -2.45 -0.09 10.42; Mo 2.57 -0.17 -10.45; Si -2.21 -2.51 10.80; Si 2.32 -2.51 10.80; Si 0.05 3.47 10.80; Si 0.24 3.30 -10.86; Si -2.02 -2.68 -10.86; Si 2.50 -2.68 -10.86; Si 0.44 0.57 -11.53; Si -1.41 1.68 11.77; Mo 0.11 -1.90 -12.02; Si -4.08 0.57 -11.53; Si 3.12 1.68 11.77; Mo -6.49 -0.17 -10.45; Mo 6.61 -0.09 10.42; Si 0.86 -4.30 11.77; Si 4.97 0.57 -11.53; Mo -2.16 4.08 -12.02; Mo -4.42 -1.90 -12.02"}, "run_times": ["relaxations with the learned potential PET-MAD, which propose the guest's sites, 3 runs (81 to 144 atoms): 71 to 166 s each on 16 vCPUs (AMD EPYC, Intel Xeon).", "r²SCAN relaxation, 13 runs (81 to 144 atoms): 30 to 1,154 s each on 8 vCPUs (AMD EPYC, AMD EPYC 9755, Intel Xeon).", "r²SCAN single point, with a search for lower electronic states, in the DFT code, 4 runs (81 atoms): 231 to 379 s each on 8 vCPUs (AMD EPYC, Intel Xeon).", "PBEsol stresses of the perfect crystal, for its lattice, in the DFT code (3 atoms): 20 s on 16 vCPUs (AMD EPYC).", "PBEsol single point, with a search for lower electronic states, in the DFT code, 4 runs (81 atoms): 114 to 135 s each on 8 vCPUs (AMD EPYC).", "RPBE stresses of the perfect crystal, for its lattice, in the DFT code (3 atoms): 19 s on 16 vCPUs (AMD EPYC).", "RPBE single point, with a search for lower electronic states, in the DFT code, 4 runs (81 atoms): 134 to 200 s each on 8 vCPUs (AMD EPYC, Intel Xeon).", "r²SCAN single point, with a search for lower electronic states, in the DFT code, 6 runs (144 to 432 atoms): 26 to 69 s each on one H100.", "r²SCAN single point, with a search for lower electronic states, in the DFT code, 5 runs (144 atoms): 384 to 707 s each on 16 vCPUs (AMD EPYC, Intel Xeon).", "PBEsol single point, with a search for lower electronic states, in the DFT code, 3 runs (144 atoms): 152 to 583 s each on 16 vCPUs (AMD EPYC, Intel Xeon, Intel Xeon 6975P-C).", "RPBE single point, with a search for lower electronic states, in the DFT code, 3 runs (144 atoms): 178 to 1,711 s each on 16 vCPUs (AMD EPYC, AMD EPYC 9755).", "r²SCAN relaxation, in which at least one calculation stopped for want of memory: 832 s on 8 vCPUs (AMD EPYC 9755).", "r²SCAN relaxation, 2 runs (144 to 432 atoms): 14 to 20 s each on one H100.", "PBEsol single point, with a search for lower electronic states, in the DFT code, 4 runs (144 to 432 atoms): 27 to 32 s each on one H100.", "RPBE single point, with a search for lower electronic states, in the DFT code, 4 runs (144 to 432 atoms): 31 to 54 s each on one H100.", "rev-vdW-DF2 stresses of the perfect crystal, for its lattice, in the DFT code (3 atoms): 36 s on 16 vCPUs (Intel Xeon).", "rev-vdW-DF2 single point, with a search for lower electronic states, in the DFT code, 2 runs (81 atoms): 184 to 227 s each on 8 vCPUs (AMD EPYC, Intel Xeon).", "rev-vdW-DF2 single point, with a search for lower electronic states, in the DFT code, 2 runs (432 atoms): 32 to 33 s each on one H100."]}